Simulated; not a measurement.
{"formula": "Na4TcN3", "space_group": "Cc", "property": "electric field gradients and quadrupole couplings", "method": {"name": "r²SCAN", "program": "dft", "known_error": "In our tests on 74 crystals, 83 quadrupole couplings of various elements lay typically 10% from the measured ones, and within 25% four times in five, though small ones can be far off."}, "notes": ["The gradients are for atoms at rest. Vzz is the tensor's principal value of largest size. A coupling is the size of eQVzz/h, for the isotope's tabulated quadrupole moment Q (Stone, IAEA, INDC(NDS)-0833, 2021). A site's number counts its element's sites in the structure's order.", "The remaining notes are on the crystal's structure and ground state.", "The gap in r²SCAN is typically 20 to 30% too narrow, by our tests."], "structure": {"cell": {"a": 10.833, "b": 5.971, "c": 8.816, "beta": 114.5}, "sites": [["Na", "4a", 0, 0.1394, 0], ["Na", "4a", 0.0797, 0.3053, 0.6815], ["Na", "4a", 0.1931, 0.1657, 0.4056], ["Na", "4a", 0.2778, 0.3238, 0.0725], ["Tc", "4a", 0.407, 0.1518, 0.7949], ["N", "4a", 0.055, 0.4918, 0.913], ["N", "4a", 0.2449, 0.019, 0.6888], ["N", "4a", 0.4402, 0.4202, 0.7333]], "relaxed_in": "r²SCAN", "starting_structure": "a guess, made by putting other elements into another crystal's structure, and relaxing or resizing it with learned potentials"}, "values": {"sites": {"Na1": {"Vzz_1e21_V_per_m2": 1.4, "asymmetry": 0.61, "Vzz_axis": "at 88° to its shortest bond (to N)", "isotope": "23Na", "quadrupole_coupling_size_MHz": 3.51, "highest_NQR_line_MHz": 1.86}, "Na2": {"Vzz_1e21_V_per_m2": 1.69, "asymmetry": 0.62, "Vzz_axis": "at 79° to its shortest bond (to N)", "isotope": "23Na", "quadrupole_coupling_size_MHz": 4.25, "highest_NQR_line_MHz": 2.25}, "Na3": {"Vzz_1e21_V_per_m2": 1.62, "asymmetry": 0.57, "Vzz_axis": "at 90° to its shortest bond (to N)", "isotope": "23Na", "quadrupole_coupling_size_MHz": 4.08, "highest_NQR_line_MHz": 2.15}, "Na4": {"Vzz_1e21_V_per_m2": 1.41, "asymmetry": 0.62, "Vzz_axis": "at 76° to its shortest bond (to N)", "isotope": "23Na", "quadrupole_coupling_size_MHz": 3.54, "highest_NQR_line_MHz": 1.88}, "Tc": {"Vzz_1e21_V_per_m2": 23.8, "asymmetry": 0.37, "isotope": "99Tc", "quadrupole_coupling_size_MHz": 74.2, "highest_NQR_line_MHz": 12.2}, "N1": {"Vzz_1e21_V_per_m2": 7.13, "asymmetry": 0.13, "isotope": "14N", "quadrupole_coupling_size_MHz": 3.53, "highest_NQR_line_MHz": 2.76}, "N2": {"Vzz_1e21_V_per_m2": 6.87, "asymmetry": 0.05, "isotope": "14N", "quadrupole_coupling_size_MHz": 3.4, "highest_NQR_line_MHz": 2.59}, "N3": {"Vzz_1e21_V_per_m2": 7.4, "asymmetry": 0.18, "isotope": "14N", "quadrupole_coupling_size_MHz": 3.66, "highest_NQR_line_MHz": 2.91}}}, "ground_state": {"method": "r²SCAN", "program": "dft", "energy_above_hull_meV_per_atom": 7, "magnetic_order": "none"}, "run_times": {"this_property": ["r²SCAN single point with electric field gradients (16 atoms, 189 k-points): 17 s on 16 vCPUs (Intel Xeon)."]}}